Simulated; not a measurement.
{"formula": "Rb2NiF6", "space_group": "Fm-3m", "property": "Bader charges", "method": {"name": "r²SCAN+U (U = 2.4 eV on Ni), with Bader's analysis of the density", "program": "our DFT code", "known_error": "In our tests on over 100 crystals, our DFT code's and VASP's mean charges of an element differed by 0.01 e in the median, and by about 0.3 e at most, in perchlorates, where our DFT code's match a calculation with all the electrons."}, "notes": ["A Bader charge is not an oxidation state: in a salt it's usually smaller, and in an alloy it also counts how the atoms share the space.", "Our own script averages the atoms' charges, and gives any maximum of the density on a bond between two like atoms of a non-metal or metalloid to those atoms.", "The remaining notes are on the crystal's structure and ground state.", "In a compound of low-spin Fe, Co or Ni without moments, the gap in r²SCAN+U can be too wide as well as too narrow."], "values": {"mean_charges_e": {"Rb": 0.92, "Ni": 1.86, "F": -0.62}, "mean_basin_volumes_Å3": {"Rb": 24.5, "Ni": 6.0, "F": 14.9}}, "structure": {"cell": {"a": 8.408}, "sites": [["Rb", "8c", 0.25, 0.25, 0.25], ["Ni", "4a", 0, 0, 0], ["F", "24e", 0.2117, 0, 0]], "relaxed_in": "r²SCAN+U (U = 2.4 eV on Ni)", "starting_structure": "a measured one from the Crystallography Open Database"}, "ground_state": {"method": "r²SCAN+U", "program": "our DFT code", "energy_above_hull_meV_per_atom": 0, "magnetic_order": "none"}, "notes_on_the_results": {"notes": ["The basins leave out 3% of the cell, where the density is under 0.001 electrons per bohr³."]}, "run_times": {"this_property": ["Our DFT code, r²SCAN+U single point with Bader charges (9 atoms, 7×7×7 k-mesh): 11 s on 4 vCPUs (AMD EPYC)."]}}